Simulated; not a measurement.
{"formula": "ScZrRuAg", "space_group": "P4mm", "property": "Bader charges", "method": {"name": "r²SCAN, with Bader's analysis of the density", "program": "our DFT code", "known_error": "In our tests on over 100 crystals, our DFT code's and VASP's mean charges of an element differed by 0.01 e in the median, and by about 0.3 e at most, in perchlorates, where our DFT code's match a calculation with all the electrons."}, "notes": ["A Bader charge is not an oxidation state: in a salt it's usually smaller, and in an alloy it also counts how the atoms share the space.", "Our own script averages the atoms' charges, and gives any maximum of the density on a bond between two like atoms of a non-metal or metalloid to those atoms.", "Electrons between the atoms, as in an electride, count as an atom's unless the density has a maximum there."], "structure": {"cell": {"a": 3.235, "c": 7.083}, "sites": [["Sc", "1a", 0, 0, 0], ["Zr", "1a", 0, 0, 0.4519], ["Ru", "1b", 0.5, 0.5, 0.2319], ["Ag", "1b", 0.5, 0.5, 0.7355]], "relaxed_in": "r²SCAN", "starting_structure": "a calculated one from the Alexandria database"}, "values": {"mean_charges_e": {"Sc": 1.52, "Zr": 1.46, "Ru": -1.81, "Ag": -1.17}, "mean_basin_volumes_Å3": {"Sc": 11.1, "Zr": 14.6, "Ru": 23.9, "Ag": 24.6}}, "ground_state": {"method": "r²SCAN", "program": "our DFT code", "energy_above_hull_meV_per_atom": 68, "magnetic_order": "none"}, "run_times": {"this_property": ["Our DFT code, r²SCAN single point with Bader charges (4 atoms, 2,890 k-points): 25 s on 4 vCPUs (AMD EPYC)."]}}